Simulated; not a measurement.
{"formula": "HfZr3C2Sb2", "space_group": "P3m1", "property": "relaxed structure and formation energy", "method": {"name": "r²SCAN", "program": "dft", "known_error": "On compounds other than oxides and halides in our tests, it missed measured formation enthalpies by 0.06 eV per atom and volumes by 1.6% on average. Its competing phases and elements may have used any of our builds. Put on one zero, their energies agreed within 0.13 meV per atom in nine of ten, but about one magnetic run in fifty ended in another state."}, "notes": ["A learned potential took the relaxation's first steps, and DFT finished it. No distortion of lower symmetry was looked for, except any that an order of spins or orbitals brings, so the crystal may be unstable against one.", "The values with spin–orbit coupling rest on a further run, with no atom moved. All the others leave it out.", "The hull is built from a list of measured and predicted phases of these elements, in the same method. Most of those were relaxed by a learned potential and then loosely by DFT, which in a few left the potential's cell as it was.", "In our tests the cohesive energies of 22 transition metals missed by 0.4 eV per atom on average, and a compound carries its elements' errors in proportion.", "The states at the Fermi level are averaged over about 0.1 eV.", "A label such as Zr1 counts that element's sites, in the structure's order.", "Our list of phases has no other structure of this formula, so none was compared."], "structure": {"cell": {"a": 3.449, "c": 13.873}, "sites": [["Hf", "1a", 0, 0, 0], ["Zr", "1a", 0, 0, 0.3234], ["Zr", "1b", "1/3", "2/3", 0.4995], ["Zr", "1b", "1/3", "2/3", 0.8262], ["C", "1c", "2/3", "1/3", 0.4113], ["C", "1c", "2/3", "1/3", 0.9166], ["Sb", "1a", 0, 0, 0.6629], ["Sb", "1b", "1/3", "2/3", 0.1603]], "relaxed_in": "r²SCAN", "before_relaxation": {"source": "a calculated one from the Open Quantum Materials Database", "space_group": "P3m1", "cell": {"a": 3.441, "c": 14.019}, "sites": [["Hf", "1a", 0, 0, 0], ["Zr", "1a", 0, 0, 0.3257], ["Zr", "1b", "1/3", "2/3", 0.5011], ["Zr", "1b", "1/3", "2/3", 0.8271], ["C", "1c", "2/3", "1/3", 0.4134], ["C", "1c", "2/3", "1/3", 0.9174], ["Sb", "1a", 0, 0, 0.6641], ["Sb", "1b", "1/3", "2/3", 0.1616]]}}, "values": {"formation_energy_eV_per_atom": -0.887, "energy_above_hull_meV_per_atom": 47, "cohesive_energy_eV_per_atom": 6.36, "band_gap_eV": 0.0, "states_at_fermi_level_per_eV_per_atom": 0.48, "unenhanced_sommerfeld_coefficient_mJ_per_K2_per_mol_of_atoms": 1.12, "density_g_per_cm3": 8.36, "volume_Å3_per_atom": 17.86, "magnetic_order": "none", "formation_energy_with_spin_orbit_eV_per_atom": -0.887, "band_gap_with_spin_orbit_eV": 0.0, "states_at_fermi_level_with_spin_orbit_per_eV_per_atom": 0.48, "dimensions_of_bonding": 3, "is_polar": true, "nearest_neighbours_Å": {"Hf–C": 2.3, "Zr–C": 2.33, "Hf–Sb": 2.98, "Zr–Sb": 3.01}, "neighbours": {"Hf": "3 C at 2.30 Å, 3 Sb at 2.98 Å, 3 Zr at 3.13 Å and 6 Hf at 3.45 Å", "Zr1 and Zr2": "3 C at 2.33 to 2.34 Å, 3 Sb at 3.01 to 3.02 Å and 9 Zr at 3.15 to 3.45 Å", "Zr3": "3 C at 2.35 Å, 3 Sb at 3.02 Å, 3 Hf at 3.13 Å and 6 Zr at 3.45 Å", "C1": "6 Zr (3 at 2.33 and 3 at 2.34 Å) [CZr₆ octahedron, angles 85 to 95°]", "C2": "3 Hf at 2.30 Å and 3 Zr at 2.35 Å [CHf₃Zr₃ octahedron, angles 84 to 97°]", "Sb1": "6 Zr at 3.02 Å and 6 Sb at 3.45 Å [anticuboctahedron]", "Sb2": "3 Hf at 2.98 Å, 3 Zr at 3.01 Å and 6 Sb at 3.45 Å"}, "lowest_mixture_of_other_formulas": [{"formula": "ZrSb", "space_group": "Cmcm", "share_of_atoms": 0.375, "formation_energy_eV_per_atom": -0.814, "structure_is_from": "the Materials Project"}, {"formula": "Zr3C2Sb", "space_group": "P6_3/mmc", "share_of_atoms": 0.375, "formation_energy_eV_per_atom": -0.952, "structure_is_from": "OQMD"}, {"formula": "HfC", "space_group": "Fm-3m", "share_of_atoms": 0.25, "formation_energy_eV_per_atom": -1.086, "structure_is_from": "the Materials Project"}], "energy_above_that_mixture_meV_per_atom": 47}, "notes_on_the_results": {"notes": ["Through its 3 C, Hf shares edges with 3 Zr, and corners with 6 Hf (Hf–C–Hf 97°) and 3 Zr. Through their 3 C, Zr1 and Zr2 each share edges with 3 Zr, and corners with 9 Zr (Zr–C–Zr 95 to 180°). Through its 3 C, Zr3 shares edges with 3 Hf, and corners with 3 Hf and 6 Zr (Zr–C–Zr 94°). That count leaves out Sb.", "The formation energy is relative to hcp Hf, ω-Zr (lower in r²SCAN than its usual form), graphite and rhombohedral Sb.", "No lower state came from starting with parallel or opposed spins."]}, "run_times": {"relaxation_and_ground_state": ["The learned potential PET-MAD, first guess at the structure, which DFT may not use (8 atoms): 15 s on 4 vCPUs (AMD EPYC).", "r²SCAN single point, 8 runs (8 atoms): from 12 s (300 k-points, light settings) to 27 s (300 k-points, spin-polarised, light settings) on 4 vCPUs (AMD EPYC), summing to 2.5 min.", "r²SCAN single point, 3 runs (spin-polarised, light settings): from 21 s (16 atoms, 144 k-points) to 44 s (32 atoms, 72 k-points) on 16 vCPUs (AMD EPYC), summing to 88 s.", "r²SCAN relaxation (8 atoms, 288 k-points, 5 steps): 24 s on 4 vCPUs (AMD EPYC).", "r²SCAN relaxation (8 atoms, 784 k-points, 4 steps): 12 s on 16 vCPUs (AMD EPYC).", "r²SCAN single point with band energies (8 atoms, 432 k-points, bands at 211 k-points): 14 s on 16 vCPUs (AMD EPYC).", "r²SCAN single point with density of states (8 atoms, 225 k-points, 1,800-point k-mesh for the density of states): 13 s on 16 vCPUs (AMD EPYC).", "r²SCAN+SOC single point with density of states (8 atoms, 225 k-points, 1,800-point k-mesh for the density of states): 31 s on 16 vCPUs (AMD EPYC).", "Together these used 55 vCPU-minutes."]}}